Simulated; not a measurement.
{"formula": "PbCdZnF6", "space_group": "P-31c", "property": "orbital make-up of the electronic states", "method": {"name": "r²SCAN, with Löwdin's projections of the states", "program": "our DFT code", "known_error": "In our tests on 61 crystals, our DFT code and VASP agreed within 0.05 eV on a centre and 1 point on a share nine times in ten, but another choice of orbitals often changes a share by 10 to 60% of itself, and typically moves a centre by 0.1 eV, or by 0.3 for an early metal's d and 0.7 for a metal's p."}, "notes": ["Our DFT code projects the states on free atoms' orbitals, made orthogonal by Löwdin's method, and our own script averages over energy, so counts and shares are approximate.", "A shell's centre is the mean energy of the middle 80% of its filled states, over all its element's atoms, and its marks are the means around their 10% and 90% points. Its count includes its share of the bonds, so a formally empty shell has one too.", "What a shell has below the lowest energy that is counted, as in the 2s bands of N, O and F, is left out, so its count can be short.", "In our tests against measurement (in arXiv:1505.05245 and arXiv:2007.11150), r²SCAN put the d states of Zn and Cd 1.6 to 3.2 eV too high.", "The shares of the highest filled and the lowest empty state are means over any states that are degenerate with them. Those within 0.3 eV can differ, since a flatter band nearby can outweigh that state.", "These states are calculated without spin–orbit coupling, which would split Pb 6p.", "The remaining notes are on the crystal's structure and ground state.", "Without spin–orbit coupling, the gap in r²SCAN of a halide of Tl or Pb is typically about 10% too narrow.", "With spin–orbit coupling a gap in r²SCAN is usually too narrow, so it needn't be nearer the real one than the gap without."], "caution": "Some of these results are doubtful; see the notes after them.", "values": {"filled_shells": {"Pb 6s": {"electrons_per_atom": 1.9, "centre_eV": -4.53, "lower_mark_eV": -6.9, "upper_mark_eV": -0.4}, "Pb 6p": {"electrons_per_atom": 0.6, "centre_eV": -3.44, "lower_mark_eV": -5.3, "upper_mark_eV": -1.7}, "Cd 4d": {"electrons_per_atom": 9.9, "centre_eV": -5.9, "lower_mark_eV": -6.4, "upper_mark_eV": -3.2}, "Zn 3d": {"electrons_per_atom": 10.0, "centre_eV": -3.43, "lower_mark_eV": -4.8, "upper_mark_eV": -1.3}, "F 2p": {"electrons_per_atom": 5.7, "centre_eV": -2.99, "lower_mark_eV": -5.2, "upper_mark_eV": -1.4}}, "shares_within_0.3_eV_of_the_valence_band_top_percent": {"F 2p": 60, "Pb 6s": 25, "Zn 3d": 12, "Cd 4d": 1, "the rest": 1}, "shares_within_0.3_eV_of_the_conduction_band_bottom_percent": {"Pb 6p": 42, "F 2p": 10, "the rest": 48}, "shares_of_the_highest_filled_state_percent": {"F 2p": 61, "Pb 6s": 27, "Zn 3d": 11, "Cd 4d": 1, "the rest": 1}, "shares_of_the_lowest_empty_state_percent": {"Pb 6p": 43, "F 2p": 9, "the rest": 48}}, "structure": {"cell": {"a": 5.618, "c": 10.244}, "sites": [["Pb", "2b", 0, 0, 0], ["Cd", "2c", "1/3", "2/3", 0.25], ["Zn", "2d", "2/3", "1/3", 0.25], ["F", "12i", 0.0263, 0.371, 0.6399]], "relaxed_in": "r²SCAN", "starting_structure": "a calculated one from the Alexandria database"}, "ground_state": {"method": "r²SCAN", "program": "our DFT code", "energy_above_hull_meV_per_atom": 42, "magnetic_order": "none"}, "notes_on_the_results": {"notes": ["Energies are from the valence-band top, and states are counted down to −12 eV, or −17 for Pb 6s, Cd 4d and Zn 3d. A shell may have gaps between its marks, so its centre is a mean and needn't be a level. Weight in a distant band can pull a mark far out, and the centre too.", "The rest of the states lies in shells that aren't named, such as most elements' outer s, or in no orbital, as between the atoms. At the conduction-band bottom it is so large that the named shells are a poor description. Most metals' empty p shells aren't projected on, so their neighbours' counts and shares take in part of that weight."]}, "run_times": {"this_property": ["Our DFT code, r²SCAN single point with density of states (18 atoms, 75 k-points, 864-point k-mesh for the density of states): 20 s on 16 vCPUs (Intel Xeon)."]}}